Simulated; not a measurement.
{"formula": "Ba2RhAuGa", "space_group": "P4/nmm", "property": "optical response and colour of a metal", "method": {"name": "r²SCAN", "program": "dft", "known_error": "In our tests on 21 metals, its reflectance near 633 nm missed the measured one by 4 percentage points in the median, but by 19 to 28 in copper, TiN and AuAl₂, and in an earlier test by 38 in VN."}, "notes": ["The spectrum is that of independent particles, without local fields or spin–orbit coupling. The free electrons' damping isn't calculated, but taken as 0.1 eV. The transitions between bands are smeared by 0.1 eV, and their lifetimes, which would smooth peaks and dips, are left out.", "A reflectance is a flat surface's at normal incidence, and the colour is that of its mirror reflection in daylight. They and ε are means over polarisations. The film is free-standing and has that mean ε, and the sunlight is AM1.5G. The sphere is far smaller than the wavelength, and a value for a range is a mean over photon energy.", "r²SCAN puts the filled d bands of Au too high, so any transitions from them begin too low, in a true metal by some tenths of an eV.", "The lowest plasmon is taken as the first energy at which ε₁ rises through zero with an ε₂ under 2, or under 5 if that zero is sharp. The strongest peak of energy loss can lie far higher. Over 8 eV ε₁ often grazes zero, so the plasmon can be many eV wide, and another zero could have counted. Its energy hasn't been tested against measurement."], "values": {"unscreened_plasma_energy_of_free_electrons_eV": 2.35, "least_unscreened_plasma_energy_over_polarisations_eV": 1.52, "polarisation_of_plasmon_and_onset": "across c", "lowest_plasmon_eV": 9.53, "interband_onset_eV": null, "reflectance_percent": {"450 nm": 37, "550 nm": 48, "633 nm": 57, "650 nm": 57}, "permittivity_at_633_nm": {"ε1": -5.7, "ε2": 11}, "interband_ε2": {"0.5 eV": 39, "0.75 eV": 32, "1 eV": 30, "1.25 eV": 28, "1.5 eV": 19, "2 eV": 10, "3 eV": 4.9, "5 eV": 5.7}, "plasmonic_quality_−ε1/ε2_at_633_nm": 0.52, "colour_CIELAB": {"L*": 76, "a*": 0, "b*": 12, "C*": 12}, "sunlight_absorbed_by_an_opaque_piece_percent": 46, "daylight_through_a_10_nm_film_percent": 45, "width_of_hyperbolic_range_eV": 0.0, "absorption_of_a_small_sphere_in_water_um2_per_um3": {"400 to 700 nm": 36, "700 to 1350 nm": 7.2}, "mean_interband_ε2_from_800_to_2500_nm": 29}, "structure": {"origin_choice": 2, "cell": {"a": 4.549, "c": 15.11}, "sites": [["Ba", "2c", 0.25, 0.25, 0.1635], ["Ba", "2c", 0.25, 0.25, 0.6064], ["Rh", "2a", 0.75, 0.25, 0], ["Au", "2c", 0.25, 0.25, 0.3875], ["Ga", "2c", 0.25, 0.25, 0.9285]], "relaxed_in": "r²SCAN", "starting_structure": "a calculated one from the Alexandria database"}, "ground_state": {"method": "r²SCAN", "program": "dft", "energy_above_hull_meV_per_atom": 26, "magnetic_order": "none"}, "notes_on_the_results": {"notes": ["The free electrons' plasma energy is 2.35 eV (2.7 across c and 1.5 along c). The plasmon is given for light polarised across c, where the crystal conducts best. That polarisation's ε₁ first rises through zero at 0.50 eV, but with an ε₂ of 31 that is too damped to count as a plasmon. The lowest zero that is sharp, or has little loss, is the plasmon at 9.53 eV.", "Up to 8 eV, the mean ε₂ of the transitions between bands has local peaks of 5.9 at 4.9 eV and 4.9 at 5.8 eV. For light polarised across c, the ε₂ of the transitions between bands is already over 1 at 0.3 eV, the lowest energy that is looked at, so no onset is given. A clear window, in which it stays under 1 just above the plasmon, is looked for only where the plasmon lies under 5 eV.", "At 633 nm, by axis, ε is −7.0 + 14i across c and −3.3 + 5.5i along c. Depending on the polarisation, it reflects 60% across c and 50% along c, a contrast of 10 points.", "Between 0.5 and 5 eV, a small sphere of it in water absorbs with its most prominent peak at 3.14 eV, where its cross-section for each volume is 58 μm² per μm³ and ε is −1.2 + 3.5i for the polarisation that absorbs most. The sphere's plasmon needs ε₁ near −3.5 and a small ε₂.", "From 2.24 eV to 3.19 eV, ε₁ is negative for one polarisation and positive for another, and that is the widest of several such stretches. But to count as hyperbolic it has to be larger in size than ε₂ in both, and no such range is 0.05 eV wide. Within that stretch it comes nearest at 2.76 eV, where ε is −2.1 + 4.7i across c and 1.8 + 5.0i along c."]}, "run_times": {"this_property": ["r²SCAN single point with independent-particle optics (10 atoms, 196 k-points, 98-point k-mesh for the optics, 184 bands, k·p interpolation between the k-points): 1.7 min on 4 vCPUs (AMD EPYC)."]}}